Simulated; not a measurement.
{"formula": "CuScHfSe4", "space_group": "Imma", "property": "point defect", "of": {"defect": "Mg on Cu's site"}, "method": {"name": "HSE06 supercell at one k-point, with the atoms held where r²SCAN left them after a search in PBEsol, and corrected for its size", "program": "VASP 6.6.1, with our DFT code for the band gap and the permittivities, and pydefect 0.10.1 for the correction", "known_error": "Twenty donors' levels were 0.13 eV from measured ones on average, but the eight deeper than 0.1 eV were 0.3 off and the worst 1.2; those tests had no host whose gap r²SCAN closes."}, "notes": ["Charges from +1 to −1 were calculated, in a supercell of 56 atoms whose images lie 10.9 Å apart. There, at one mean-value k-point, away from Γ, VASP relaxed ten defect structures with PBEsol, and then, with r²SCAN, the best at each charge that the defect held. A relaxation stops, often at its first step in the second functional, once it is predicted to gain under 4 meV more in the first or 8 meV in the second, and that gain is counted. One that runs out of steps may have up to 50 meV left. The size correction (after Kumagai and Oba) uses a static permittivity of 19 to 32 by axis, from our DFT code's perturbation theory with r²SCAN. That functional gives this crystal next to no gap, so the permittivity is a rough one, from a coarse k-mesh that avoids the points of high symmetry.", "A shallow level's depth isn't the hybrid's own, since the model takes its mass and permittivity from the study in r²SCAN.", "The values leave out spin–orbit coupling.", "The remaining notes are on the crystal's structure and ground state.", "r²SCAN puts Cu's and Ag's filled d levels too high, so such a compound's gap is typically 0.6 to 1.1 eV too narrow, and can close."], "caution": "Some of these results are doubtful; see the notes after them.", "values": {"host_band_gap_eV": 0.59, "stable_charges": [1, 0], "further_charges_may_be_stable": true, "transition_levels": [{"charges": "+1/0", "above_valence_band_eV": 0.59, "below_conduction_band_eV": 0.0, "kind": "shallow donor"}]}, "structure": {"cell": {"a": 7.692, "b": 7.707, "c": 10.906}, "sites": [["Cu", "4e", 0, 0.25, 0.6198], ["Sc", "4a", 0, 0, 0], ["Hf", "4c", 0.25, 0.25, 0.25], ["Se", "8h", 0, 0.0066, 0.2494], ["Se", "8i", 0.2443, 0.25, 0.0062]], "relaxed_in": "r²SCAN", "starting_structure": "a calculated one from the Alexandria database"}, "ground_state": {"method": "r²SCAN", "program": "our DFT code", "energy_above_hull_meV_per_atom": 0, "magnetic_order": "none"}, "notes_on_the_results": {"notes": ["VASP then ran HSE06 on two of the defect's structures and on the perfect cell, with the atoms held. Those are the states that were stable in r²SCAN or might become so, and the hybrid hasn't tested any other charge. The valence-band top is the perfect cell's highest level, moved by r²SCAN's step from its k-point to the true top, and the gap of 0.6 eV is HSE06's by our DFT code.", "As the Fermi level rises through the gap, the defect's charge goes from +1 to 0. (+1/0) is shallow: no deeper state of its electron was found, and a hydrogen-like model with a calculated band mass of 0.2 free-electron masses binds it by under 0.01 eV. No negative state was found to be stable in the gap.", "Counting from the valence-band top, the study from r²SCAN's energies, in the same gap, has (+1/0) shallow, under 0.01 eV from the conduction-band bottom by a hydrogen-like model.", "At a charge of +1, it has 4 Se at 2.48 to 2.52 Å, where Cu had 4 Se at 2.40 to 2.44 Å.", "In HSE06 some of the charge is in a band at a charge of 0, so that state is left out.", "At a charge of −1 the extra electrons spread widely from each of the search's usual starting structures that settled in PBEsol, whose conduction band lies too low. So four distorted starting structures were relaxed again at a k-point where that band lies 0.58 eV higher. None gave a settled structure with those electrons localised in the gap. A DX centre isn't ruled out.", "These further numbers aren't settled. A state at a charge of 0 isn't counted, since some of the charge is in a band. If it is counted, then by HSE06's own states, at +1 and 0, (+1/0) lies 0.36 eV inside the conduction band. The energy of so spread an electron depends on the cell. At its one k-point, the perfect crystal's lowest empty level lies 0.56 eV above the conduction-band bottom, and the electron gains up to 0.10 eV by exchange with itself.", "With so narrow a gap in r²SCAN the bands are far from parabolic, so the band mass is rough, and so is a shallow level's depth. Only the nearest neighbours are listed, so longer bonds may be left out.", "In r²SCAN the crystal's bands meet or nearly do, so its step to the valence-band top is rough."]}, "run_times": {"this_property": ["Our DFT code, r²SCAN single point (14 atoms, 3×3×3 k-mesh): 18 s on 4 vCPUs (Intel Xeon).", "Our DFT code, HSE06 single point, 2 runs (14 atoms, 48 k-points): 1.9 to 3.6 min each on 16 vCPUs (Intel Xeon).", "Our DFT code, HSE06 single point with band energies (14 atoms, 48 k-points, bands at 4 k-points): 4.6 min on 16 vCPUs (Intel Xeon).", "Our DFT code, r²SCAN single point with band energies (14 atoms, 4×4×4 k-mesh, bands at 4 k-points): 27 s on 4 vCPUs (Intel Xeon).", "Our DFT code, r²SCAN DFPT permittivity and Born charges with their ground state (14 atoms, 3×3×3 k-mesh): 7.3 min on 16 vCPUs (Intel Xeon).", "Our DFT code, r²SCAN DFPT Γ-point phonons with their ground state (14 atoms, 3×3×3 k-mesh): 34 min on 16 vCPUs (Intel Xeon).", "pydefect, finite-size charge corrections, 10 runs: 2 to 3 s each on 4 vCPUs, summing to 26 s.", "Its runs, timed or not, include those on the perfect crystal, and the semilocal search for the defect's structures."]}}